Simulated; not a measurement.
{"formula": "EuC6", "space_group": "P6_3/mmc", "property": "magnetic ordering temperature, exchange couplings and magnons", "method": {"name": "r²SCAN+U (U = 5.4 eV on Eu) linear response, with a classical Monte Carlo", "program": "The DFT code and UppASD 6.0.2"}, "notes": ["These values belong to the calculated collinear order, which may well not be the real one, and another order would have others.", "The spins are turned slightly, with all the electrons free to relax, and the energy is mapped on E = −Σ J e·e over pairs of unit vectors, so a positive J favours parallel spins.", "The model leaves out anisotropy, which can hold a collinear order against a small gain.", "The Curie–Weiss temperature is much rougher than an ordering temperature, and can have the wrong sign where couplings compete.", "A coupling's neighbours are the number of such pairs that an atom of its first site has, on average.", "The remaining notes are on the crystal's structure and ground state.", "r²SCAN puts Eu's filled 4f levels too high, which narrows the gap of a compound of divalent Eu or closes it, and its volume can be 5% too small.", "r²SCAN can choose the wrong magnetic order in a metal."], "caution": "Some of these results are doubtful; see the notes after them.", "structure": {"cell": {"a": 4.316, "c": 9.551}, "sites": [["Eu", "2c", "1/3", "2/3", 0.25], ["C", "12i", 0.3335, 0, 0]], "relaxed_in": "r²SCAN", "starting_structure": "a calculated one from the Materials Project"}, "values": {"neel_temperature_K": null, "mean_field_temperature_K": null, "curie_weiss_temperature_K": -0.31, "model_keeps_the_order": false, "magnon_bandwidth_meV": null, "mean_spins_with_what_they_induce_μB": {"Eu": 7.13}, "chief_couplings": [{"pair": "Eu–Eu", "distance_Å": 4.32, "neighbours": 6, "spins": "parallel", "J_meV": 2.91}, {"pair": "Eu–Eu", "distance_Å": 5.39, "neighbours": 6, "spins": "half opposed", "J_meV": -1.99}, {"pair": "Eu–Eu", "distance_Å": 6.9, "neighbours": 6, "spins": "half opposed", "J_meV": -0.52}, {"pair": "Eu–Eu", "distance_Å": 7.48, "neighbours": 6, "spins": "parallel", "J_meV": -0.89}, {"pair": "Eu–Eu", "distance_Å": 8.14, "neighbours": 6, "spins": "opposed", "J_meV": 0.45}, {"pair": "Eu–Eu", "distance_Å": 8.14, "neighbours": 6, "spins": "parallel", "J_meV": 0.22}, {"pair": "Eu–Eu", "distance_Å": 8.63, "neighbours": 6, "spins": "parallel", "J_meV": -0.72}, {"pair": "Eu–Eu", "distance_Å": 12.95, "neighbours": 6, "spins": "parallel", "J_meV": 0.61}]}, "measured": ["The measured magnetic order is antiferromagnetic, in an incommensurate pattern, by zero-field muon spectroscopy, at low temperature (Lamura et al., Carbon, 2012).", "The measured Néel temperature is 42 K (quoted by Lamura et al., Carbon, 2012).", "A real order can be non-collinear, or repeat over a longer distance than any of the few arrangements that are calculated.", "Measured: Curie-Weiss temperature 1.3 K (fit above 40 K)."], "ground_state": {"method": "r²SCAN", "program": "dft", "energy_above_hull_meV_per_atom": 0, "magnetic_order": "antiferromagnetic"}, "notes_on_the_results": {"notes": ["Europium's couplings are weak, so they can be sensitive to the PAW data, to the U, and to the orbitals on which that acts, which here are orthogonalised pseudo-atomic ones.", "In this calculation it is a metal.", "All of one atom's couplings add up to: Eu +15.8 meV. In such a sum each counts as positive where it favours this order. The model fades them out between 12 and 24 Å, and each sum is of the faded ones, though the chief couplings are given whole. Couplings that aren't listed change these sums markedly. Pairs that the crystal's symmetry relates have different couplings in this order, which no Heisenberg model on a rigid lattice would give. The couplings are therefore averaged, and then add up to: Eu +11.9 meV. In the model, parallel spins lie 6.0 meV per spin above this order, with the structure held.", "Cooled in UppASD, the model ends in a spiral or canted state, 6.6 meV per spin below this order. That gain is 52.5% of the cooled state's energy. In that state the Eu–Eu pairs at 4.32 Å that are parallel in this order have a mean cosine of +0.24, and the Eu–Eu pairs at 5.39 Å that are parallel in this order have a mean cosine of −0.68. That is for the averaged couplings. With those that were calculated, a small turn lowers this order's energy markedly, so a canted state or another order may lie lower.", "In a classical Monte Carlo (UppASD) the cooled state orders at 69 K, against 98 K in mean field. Since that state isn't the collinear order that was calculated, neither of its temperatures is given as a value. Couplings from small turns may not hold so far from the calculated order, so they suggest only that turning some spins would lower it.", "The response is on a k-mesh of 288 points, with a smearing of 0.1 eV.", "A metal's distant couplings converge slowly. In our test on 142 metals of up to 16 atoms, by the force theorem, a k-mesh 1.5 times as fine, with the couplings faded out by 36 Å, changed the mean-field temperature by a median 1%. It changed those stiffnesses and magnon speeds that we would give as values by a median 3%, and one in ten by over 14%, and it reversed the order's stability against small turns in 9 of the metals."]}, "run_times": {"this_property": ["r²SCAN+U single point (28 atoms, 98 k-points, spin-polarised, light settings): 9 s on 16 vCPUs (AMD EPYC).", "r²SCAN+U single point with exchange couplings (28 atoms, 288 k-points, spin-polarised): 27 min on 16 vCPUs (Intel Xeon).", "UppASD, classical Heisenberg Monte Carlo temperature scan with the model's ground state (4 spins and 1,412 couplings per cell, supercells of some thousands of spins): 16 min on 2 vCPUs (AMD EPYC).", "Together these used 7.7 vCPU-hours."]}}